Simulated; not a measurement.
{"formula": "YAgF4", "space_group": "Pnma", "property": "relaxed structure and formation energy", "method": {"name": "r²SCAN", "program": "dft", "known_error": "On oxides and halides in our tests, it missed measured formation enthalpies by 0.07 eV per atom and volumes by 1% on average. Its competing phases and elements may have used any of our builds. Put on one zero, their energies agreed within 0.13 meV per atom in nine of ten, but about one magnetic run in fifty ended in another state."}, "notes": ["A learned potential took the relaxation's first steps, and DFT finished it. No distortion of lower symmetry was looked for, except any that an order of spins or orbitals brings, so the crystal may be unstable against one.", "The hull is built from a list of measured and predicted phases of these elements, in the same method. Most of those were relaxed by a learned potential and then loosely by DFT, which in a few left the potential's cell as it was.", "In our tests the cohesive energies of 22 transition metals missed by 0.4 eV per atom on average, and a compound carries its elements' errors in proportion.", "A label such as F1 counts that element's sites, in the structure's order.", "The formation energy is relative to fcc Ag, hcp Y (ferromagnetic in r²SCAN, unlike the real metal; the moments lower that metal by about 40 meV per Y atom) and F₂ molecules.", "r²SCAN puts Cu's and Ag's filled d levels too high, so such a compound's gap is typically 1 to 2 eV too narrow, and can close."], "structure": {"cell": {"a": 5.818, "b": 3.562, "c": 15.075}, "sites": [["Ag", "4c", 0.2208, 0.25, 0.2066], ["Y", "4c", 0.2521, 0.25, 0.9381], ["F", "4c", 0.0115, 0.25, 0.0611], ["F", "4c", 0.0864, 0.25, 0.8055], ["F", "4c", 0.095, 0.25, 0.3641], ["F", "4c", 0.1391, 0.25, 0.5335]], "relaxed_in": "r²SCAN", "before_relaxation": {"source": "a guess, made by putting other elements into another crystal's structure, and relaxing or resizing it with learned potentials", "space_group": "Pnma", "cell": {"a": 5.855, "b": 3.552, "c": 15.029}, "sites": [["Ag", "4c", 0.221, 0.25, 0.2067], ["Y", "4c", 0.2524, 0.25, 0.9383], ["F", "4c", 0.0099, 0.25, 0.0609], ["F", "4c", 0.087, 0.25, 0.8046], ["F", "4c", 0.0938, 0.25, 0.3644], ["F", "4c", 0.1397, 0.25, 0.5343]]}}, "values": {"formation_energy_eV_per_atom": -3.386, "energy_above_hull_meV_per_atom": 0, "cohesive_energy_eV_per_atom": 5.14, "band_gap_eV": 2.89, "gap_is_direct": true, "least_direct_gap_eV": 2.89, "density_g_per_cm3": 5.8, "volume_Å3_per_atom": 13.02, "magnetic_order": "none", "dimensions_of_bonding": 3, "is_polar": false, "nearest_neighbours_Å": {"Y–F": 2.22, "Ag–F": 2.42}, "neighbours": {"Ag": "7 F at 2.42 to 2.58 Å and 2 Ag at 3.19 Å", "Y": "9 F at 2.22 to 2.37 Å [YF₉ tricapped trigonal prism]", "F1": "3 Y (1 at 2.32 and 2 at 2.35 Å) and 1 Ag at 2.51 Å", "F2": "1 Y at 2.22 Å and 4 Ag (2 at 2.53 and 2 at 2.58 Å)", "F3": "2 Y at 2.28 Å and 2 Ag at 2.42 and 2.48 Å", "F4": "3 Y (1 at 2.29 and 2 at 2.37 Å)"}, "shortest_distances_of_other_pairs_Å": {"Y–Y": 3.56, "Ag–Y": 3.92}, "lowest_mixture_of_other_formulas": [{"formula": "YF3", "space_group": "Pnma", "share_of_atoms": 0.667, "formation_energy_eV_per_atom": -4.486, "structure_is_from": "the Materials Project"}, {"formula": "AgF", "space_group": "P6_3/mmc", "share_of_atoms": 0.333, "formation_energy_eV_per_atom": -1.159, "structure_is_from": "our own calculations"}], "energy_above_that_mixture_meV_per_atom": -9}, "notes_on_the_results": {"notes": ["Through its 7 F, Ag shares faces with 2 Ag, edges with 2 Ag and 4 Y, and corners with 4 Ag and 3 Y. Through its 9 F, Y shares faces with 2 Y, edges with 4 Ag and 4 Y, and corners with 3 Ag.", "The AgF in the mixture lies 20 meV per atom below a measured form, which is in space group Fm-3m (COD 9008598).", "An estimate puts this formula's other structure higher. It rests on a stored DFT result in the DFT code's r²SCAN. The nearest is in space group P3, and is estimated to lie about 5 meV per atom higher.", "The relaxed crystal is itself among the listed phases, one built by analogy with a form of KGdF₄.", "No moments survive from a start with parallel spins.", "The band gap is direct, at Γ."]}, "run_times": {"relaxation_and_ground_state": ["The learned potential PET-MAD, first guess at the structure, which DFT may not use (24 atoms): 11 s on 4 vCPUs (AMD EPYC).", "r²SCAN single point, 2 runs (24 atoms): 19 s (30 k-points, spin-polarised) and 24 s (120 k-points) on 4 vCPUs (AMD EPYC).", "r²SCAN relaxation (24 atoms, 30 k-points, 4 steps): 7 s on 16 vCPUs (AMD EPYC).", "r²SCAN single point with band energies (24 atoms, 30 k-points, bands at 56 k-points): 9 s on 16 vCPUs (AMD EPYC).", "r²SCAN single point with band energies (24 atoms, 30 k-points, bands at 4 k-points): 11 s on 4 vCPUs (AMD EPYC).", "Together these used 8.6 vCPU-minutes."]}}